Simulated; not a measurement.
{"formula": "Sr2Rh4GeSb3", "space_group": "P-4m2", "property": "Mössbauer parameters", "of": {"nucleus": "121Sb"}, "method": {"name": "r²SCAN", "program": "dft", "known_error": "In our tests its isomer shifts missed 16 measured ones by 0.5 mm/s on average, and its quadrupole couplings missed 83 measured ones of various elements, three of them Sb's, by 10% in the median."}, "notes": ["The parameters are for atoms at rest. Velocities are for the γ ray of 37.13 keV. The coupling is eQVzz, for the ground level's tabulated quadrupole moment Q of −543 mb (Stone, IAEA, INDC(NDS)-0833, 2021). A site's number counts its element's sites in the structure's order.", "The hyperfine field rests on the calculated magnetic order, leaves out its orbital and dipolar parts, and isn't given as a value. At Sb in Pd₂MnSb it was 15% too large (Phys. Rev. C 13, OSTI 7362589).", "The isomer shift is against InSb, from the density at the nucleus by a straight line that is fitted to the measured shifts of 16 sites. In our tests that line put InSb itself at +0.47 mm/s, and not at zero. How well it ranks similar crystals hasn't been tested.", "Spin–orbit coupling is left out, which can move the gradients at and beside Sb. In our tests it moved some heavy elements' by next to nothing, and Bi's in Bi₂Se₃ by over half.", "The gradients are those of the magnetic state, whose order, uneven filling of the orbitals or slight distortion can give a site a gradient or an asymmetry that the structure's symmetry forbids."], "caution": "The crystal's structure or ground state is in some doubt; see the notes after the results.", "values": {"sites": {"Sb1": {"isomer_shift_mm_per_s": 1.71, "quadrupole_coupling_mm_per_s": 6.72, "Vzz_1e21_V_per_m2": -15.3, "asymmetry": 0, "Vzz_axis": "along c", "contact_hyperfine_field_T": null}, "Sb2": {"isomer_shift_mm_per_s": 1.73, "quadrupole_coupling_mm_per_s": 1.7, "Vzz_1e21_V_per_m2": -3.87, "asymmetry": 0.21, "Vzz_axis": "along c (towards a neighbouring Rh)", "contact_hyperfine_field_T": null}}, "mean_isomer_shift_mm_per_s": 1.72}, "structure": {"cell": {"a": 4.472, "c": 10.627}, "sites": [["Sr", "2g", 0, 0.5, 0.2568], ["Rh", "1a", 0, 0, 0], ["Rh", "1b", 0.5, 0.5, 0], ["Rh", "2g", 0, 0.5, 0.6194], ["Ge", "1c", 0.5, 0.5, 0.5], ["Sb", "1d", 0, 0, 0.5], ["Sb", "2g", 0, 0.5, 0.8674]], "relaxed_in": "r²SCAN", "starting_structure": "a calculated one from the Alexandria database"}, "ground_state": {"method": "r²SCAN", "program": "dft", "energy_above_hull_meV_per_atom": 34, "magnetic_order": "ferromagnetic", "kind_of_order_is_decided_in_this_method": false}, "notes_on_the_results": {"notes": ["At Sb1 the calculation gives a contact hyperfine field of −0.2 T, counted as positive along the crystal's net spin moment.", "At Sb2 the calculation gives a contact hyperfine field of +2.6 T, counted as positive along the crystal's net spin moment.", "By Löwdin's projections, Sb1's valence shell holds 1.44 s and 3.28 p electrons, of which the p orbital along the axis of Vzz holds 1.23 electrons, and the two across it 1.03 each on average; Sb2's valence shell holds 1.47 s and 3.39 p electrons, of which the p orbital along the axis of Vzz holds 1.13 electrons, and the two across it 1.13 each on average. These counts move charge from anions to cations, so they compare only between sites with like neighbours, and to about 0.03 electron. In our tests such counts followed large changes of a gradient, but not always those of about 10%. In a few test crystals an s electron was worth about −19 mm/s of shift, and a p electron +1.", "The remaining notes are on the crystal's structure and ground state.", "The magnetic order is undecided, since the lowest states are too close to rank with confidence. DFT often gives a metal weak moments that the real one lacks, so this one's may not be real."]}, "run_times": {"this_property": ["r²SCAN single point with electric field gradients, 2 runs (10 atoms, spin-polarised): 65 s (864 k-points) and 2.3 min (1,960 k-points) on 16 vCPUs (AMD EPYC).", "r²SCAN single point (10 atoms, 512 k-points, spin-polarised): 43 s on 16 vCPUs (AMD EPYC).", "Together these used 65 vCPU-minutes."]}}